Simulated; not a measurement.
{"formula": "CrNb2Te2Se4", "space_group": "P1", "property": "altermagnetism and spin splitting", "method": {"name": "r²SCAN+rVV10", "program": "dft", "known_error": "Its classing of a given order agreed with a second analysis for all 137 antiferromagnets in our tests, so it is as sure as the calculated order and structure."}, "notes": ["The values leave out spin–orbit coupling.", "The remaining notes are on the crystal's structure and ground state.", "Without a U, r²SCAN+rVV10 can turn an insulating sulfide or selenide with moments into a metal, as r²SCAN did GaV₄S₈ in our tests, though most such metals had no gap in HSE06 either.", "r²SCAN+rVV10 can give a metal moments that are too large, or that the real one lacks, and can choose the wrong order."], "values": {"is_altermagnet": false, "largest_spin_moment_within_a_sphere_μB": 2.81}, "structure": {"cell": {"a": 3.493, "b": 6.036, "c": 20.219, "alpha": 87.18, "beta": 85.06, "gamma": 89.97}, "sites": [["Cr", "1a", 0, 0, 0], ["Cr", "1a", 0.4946, 0.4999, 0], ["Nb", "1a", 0.1659, 0.7176, 0.6609], ["Nb", "1a", 0.3283, 0.117, 0.339], ["Nb", "1a", 0.6666, 0.2341, 0.6608], ["Nb", "1a", 0.8275, 0.5998, 0.3391], ["Te", "1a", 0.0426, 0.6804, 0.9107], ["Te", "1a", 0.4515, 0.151, 0.0892], ["Te", "1a", 0.5408, 0.1803, 0.9106], ["Te", "1a", 0.954, 0.6512, 0.0893], ["Se", "1a", 0.1256, 0.0446, 0.742], ["Se", "1a", 0.2064, 0.071, 0.5799], ["Se", "1a", 0.2878, 0.7633, 0.42], ["Se", "1a", 0.3684, 0.7897, 0.258], ["Se", "1a", 0.6251, 0.5467, 0.7445], ["Se", "1a", 0.7085, 0.5746, 0.5774], ["Se", "1a", 0.7858, 0.2593, 0.4226], ["Se", "1a", 0.8692, 0.2876, 0.2554]], "relaxed_in": "r²SCAN+rVV10", "starting_structure": "a calculated one from the Alexandria database"}, "ground_state": {"method": "r²SCAN+rVV10", "program": "dft", "energy_above_hull_meV_per_atom": 81, "magnetic_order": "antiferromagnetic"}, "notes_on_the_results": {"notes": ["In the calculated order, spins are opposed in all of the Cr1–Cr2 pairs at 3.48 Å and in all of the Cr1–Cr1 pairs at 3.49 Å. An element's sites are numbered as they come in the structure. The real crystal's pattern can be another.", "It isn't an altermagnet, since a translation takes one spin's atoms to the other's, which makes the two spins' bands the same at every k-point. None of the orders that were searched is one.", "The remaining notes are on the crystal's structure and ground state.", "The crystal's structure is within 0.1 Å of space group Cm.", "The crystal's relaxation began in space group P3m1 with 9 atoms in the primitive cell, and didn't keep that symmetry."]}}